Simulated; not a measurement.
{"material": "amorphous B₀.₈Ta₀.₂O₁.₇ on GaN", "family": "amorphous insulators on GaN and silicon carbide", "design": {"channel": "GaN", "host": "B", "guest": "Ta", "share": 0.2, "nitrogen": 0}, "what": "one periodic stack of amorphous B₀.₈Ta₀.₂O₁.₇ and GaN(0001), with two interfaces", "formula": "Ga120Ta9B37H18N120O87", "method": "Quenched from the melt with the learned potential PET-MAD, and partly relaxed in r²SCAN with the channel's inner planes held. The barriers use this stack's line-up, HSE06 edges for the channel, and dielectric-dependent PBE0 edges for the vibrating glass. The channel is two mirrored halves, whose backs are capped with hydrogen and face each other across a gap.", "check_against_measurements": {"summary": "Barriers for holes were compared with 18 photoemission values from three groups, mostly of simple oxides on GaN. A change of insulator within one group's values was 0.63 eV off, against 1.03 eV for predicting no change, but among the metal oxides alone it was hardly better than predicting no change. Barriers for electrons failed the same check (1.6 eV off, no better than no change), and oxynitrides, the interface's own dipole and the other properties are unchecked.", "properties": {"barrier for holes": {"bar": "missed, with an error in a change of 0.63 eV, where 0.5 was allowed and predicting no change gives 1.03", "least_change_taken_as_resolved": "0.65 eV"}}, "failed": {"barrier for electrons": "an error in a change of 1.63 eV, against a bar of 0.50 and 1.60 for predicting no change"}}, "known_limit": "Against 12 measured cases on GaN and SiC, ten of this method's conduction edges were within about 0.8 eV, as often high as low. MgO's was about 3 eV too low, and that of an oxide of Al and Ti 1.5 eV too high. So a change in the barrier for electrons between insulators was no better than predicting none.", "caveats": ["By our own rule, a cell is partly crystallised if its cations' strongest Bragg peak is over half a perfect crystal's. Glassy ones have 0.15 to 0.4 of it, and some lie between.", "The hybrid's gaps of these glasses can miss those of real films by about 2 eV either way. Silica's is 9.9 eV against a measured 8.9 (Afanas'ev and Stesmans, 2000), and MgO's barriers on GaN are 2.3 eV for holes and 0.1 for electrons, against a measured 1.2 and 2.8 (Supardan and colleagues, 2019)."], "quench_ps": 13.8, "partly_crystallised": false, "strongest_bragg_peak_of_the_cations": 0.214, "barriers_ev": {"electrons": 2.276, "holes": 2.098}, "r2scan_gap_at_one_k_point_ev": 2.36, "largest_force_left_ev_angstrom": 0.111, "structure_from_learned_potential": {"lattice_angstrom": [[9.567, 5.524, 0.0], [-9.567, 5.524, 0.0], [0.0, 0.0, 46.538]], "sites_fractional": [["Ga", 0.999, 0.4885, 0.6049], ["Ga", 0.162, 0.83, 0.603], ["Ga", 0.9977, 0.9998, 0.603], ["Ga", 0.1589, 0.3382, 0.5989], ["Ga", 0.3274, 0.6625, 0.605], ["Ga", 0.3301, 0.1669, 0.6027], ["Ga", 0.4924, 0.4949, 0.6024], ["Ga", 0.6648, 0.8254, 0.6046], ["Ga", 0.5034, 0.9987, 0.6041], ["Ga", 0.6648, 0.333, 0.5983], ["Ga", 0.8279, 0.6663, 0.6032], ["Ga", 0.8274, 0.1616, 0.6007], ["N", 0.1605, 0.6617, 0.5902], ["N", 0.3331, 0.9982, 0.5908], ["N", 0.1636, 0.1692, 0.5893], ["N", 0.3313, 0.5024, 0.5881], ["N", 0.4976, 0.8287, 0.5908], ["N", 0.4989, 0.3312, 0.588], ["N", 0.6595, 0.6594, 0.5884], ["N", 0.8282, 0.9946, 0.5893], ["N", 0.6626, 0.1664, 0.5881], ["N", 0.8345, 0.4999, 0.5907], ["N", 0.9974, 0.8325, 0.5892], ["N", 0.9843, 0.3232, 0.5853], ["Ga", 0.1661, 0.6655, 0.548], ["Ga", 0.3338, 0.9995, 0.548], ["Ga", 0.1659, 0.1666, 0.5471], ["Ga", 0.334, 0.5017, 0.5468], ["Ga", 0.4999, 0.832, 0.5483], ["Ga", 0.4994, 0.3335, 0.5463], ["Ga", 0.6657, 0.6661, 0.5472], ["Ga", 0.8325, 0.9988, 0.5474], ["Ga", 0.6663, 0.166, 0.5463], ["Ga", 0.8352, 0.5012, 0.5475], ["Ga", 0.9998, 0.8332, 0.5474], ["Ga", 0.9977, 0.3326, 0.5453], ["N", 0.0, 0.5, 0.5333], ["N", 0.1667, 0.8333, 0.5333], ["N", 0.0, 0.0, 0.5333], ["N", 0.1667, 0.3333, 0.5333], ["N", 0.3333, 0.6667, 0.5333], ["N", 0.3333, 0.1667, 0.5333], ["N", 0.5, 0.5, 0.5333], ["N", 0.6667, 0.8333, 0.5333], ["N", 0.5, 0.0, 0.5333], ["N", 0.6667, 0.3333, 0.5333], ["N", 0.8333, 0.6667, 0.5333], ["N", 0.8333, 0.1667, 0.5333], ["Ga", 0.0, 0.5, 0.4913], ["Ga", 0.1667, 0.8333, 0.4913], ["Ga", 0.0, 0.0, 0.4913], ["Ga", 0.1667, 0.3333, 0.4913], ["Ga", 0.3333, 0.6667, 0.4913], ["Ga", 0.3333, 0.1667, 0.4913], ["Ga", 0.5, 0.5, 0.4913], ["Ga", 0.6667, 0.8333, 0.4913], ["Ga", 0.5, 0.0, 0.4913], ["Ga", 0.6667, 0.3333, 0.4913], ["Ga", 0.8333, 0.6667, 0.4913], ["Ga", 0.8333, 0.1667, 0.4913], ["N", 0.1667, 0.6667, 0.4775], ["N", 0.3333, 1.0, 0.4775], ["N", 0.1667, 0.1667, 0.4775], ["N", 0.3333, 0.5, 0.4775], ["N", 0.5, 0.8333, 0.4775], ["N", 0.5, 0.3333, 0.4775], ["N", 0.6667, 0.6667, 0.4775], ["N", 0.8333, 1.0, 0.4775], ["N", 0.6667, 0.1667, 0.4775], ["N", 0.8333, 0.5, 0.4775], ["N", 0.0, 0.8333, 0.4775], ["N", 1.0, 0.3333, 0.4775], ["Ga", 0.1667, 0.6667, 0.4355], ["Ga", 0.3333, 1.0, 0.4355], ["Ga", 0.1667, 0.1667, 0.4355], ["Ga", 0.3333, 0.5, 0.4355], ["Ga", 0.5, 0.8333, 0.4355], ["Ga", 0.5, 0.3333, 0.4355], ["Ga", 0.6667, 0.6667, 0.4355], ["Ga", 0.8333, 1.0, 0.4355], ["Ga", 0.6667, 0.1667, 0.4355], ["Ga", 0.8333, 0.5, 0.4355], ["Ga", 0.0, 0.8333, 0.4355], ["Ga", 1.0, 0.3333, 0.4355], ["N", 0.0, 0.5, 0.4217], ["N", 0.1667, 0.8333, 0.4217], ["N", 0.0, 0.0, 0.4217], ["N", 0.1667, 0.3333, 0.4217], ["N", 0.3333, 0.6667, 0.4217], ["N", 0.3333, 0.1667, 0.4217], ["N", 0.5, 0.5, 0.4217], ["N", 0.6667, 0.8333, 0.4217], ["N", 0.5, 0.0, 0.4217], ["N", 0.6667, 0.3333, 0.4217], ["N", 0.8333, 0.6667, 0.4217], ["N", 0.8333, 0.1667, 0.4217], ["Ga", 0.0, 0.5, 0.3797], ["Ga", 0.1667, 0.8333, 0.3797], ["Ga", 0.0, 0.0, 0.3797], ["Ga", 0.1667, 0.3333, 0.3797], ["Ga", 0.3333, 0.6667, 0.3797], ["Ga", 0.3333, 0.1667, 0.3797], ["Ga", 0.5, 0.5, 0.3797], ["Ga", 0.6667, 0.8333, 0.3797], ["Ga", 0.5, 0.0, 0.3797], ["Ga", 0.6667, 0.3333, 0.3797], ["Ga", 0.8333, 0.6667, 0.3797], ["Ga", 0.8333, 0.1667, 0.3797], ["N", 0.1667, 0.6667, 0.3659], ["N", 0.3333, 1.0, 0.3659], ["N", 0.1667, 0.1667, 0.3659], ["N", 0.3333, 0.5, 0.3659], ["N", 0.5, 0.8333, 0.3659], ["N", 0.5, 0.3333, 0.3659], ["N", 0.6667, 0.6667, 0.3659], ["N", 0.8333, 1.0, 0.3659], ["N", 0.6667, 0.1667, 0.3659], ["N", 0.8333, 0.5, 0.3659], ["N", 0.0, 0.8333, 0.3659], ["N", 1.0, 0.3333, 0.3659], ["H", 0.3333, 1.0, 0.344], ["H", 0.1667, 0.1667, 0.344], ["H", 0.3333, 0.5, 0.344], ["H", 0.5, 0.8333, 0.344], ["H", 0.6667, 0.6667, 0.344], ["H", 0.6667, 0.1667, 0.344], ["H", 0.8333, 0.5, 0.344], ["H", 0.0, 0.8333, 0.344], ["H", 1.0, 0.3333, 0.344], ["Ga", 0.9988, 0.4976, 0.0012], ["Ga", 0.167, 0.8317, 0.0013], ["Ga", 0.995, 0.993, 0.0017], ["Ga", 0.1667, 0.3371, 0.0012], ["Ga", 0.3351, 0.6674, 0.0001], ["Ga", 0.3346, 0.1684, 0.0054], ["Ga", 0.5011, 0.5026, 0.9996], ["Ga", 0.6701, 0.8357, 0.001], ["Ga", 0.5032, 0.0018, 0.9996], ["Ga", 0.6698, 0.3336, 0.9973], ["Ga", 0.8337, 0.6657, 0.9991], ["Ga", 0.8381, 0.1708, 0.9995], ["N", 0.1671, 0.6659, 0.0139], ["N", 0.3344, 0.0005, 0.0138], ["N", 0.1649, 0.1643, 0.0131], ["N", 0.335, 0.5003, 0.0142], ["N", 0.5019, 0.8352, 0.0136], ["N", 0.5026, 0.3343, 0.013], ["N", 0.6684, 0.6672, 0.0136], ["N", 0.836, 0.0052, 0.0147], ["N", 0.6694, 0.1686, 0.013], ["N", 0.8308, 0.4992, 0.0135], ["N", 0.0006, 0.8306, 0.0149], ["N", 0.0011, 0.3332, 0.0155], ["Ga", 0.1666, 0.6659, 0.0558], ["Ga", 0.3337, 0.9989, 0.0563], ["Ga", 0.1653, 0.1663, 0.0562], ["Ga", 0.3339, 0.5003, 0.0558], ["Ga", 0.5003, 0.8336, 0.0555], ["Ga", 0.5025, 0.3351, 0.0558], ["Ga", 0.6676, 0.667, 0.0555], ["Ga", 0.8335, 0.0014, 0.0561], ["Ga", 0.6677, 0.1676, 0.055], ["Ga", 0.8327, 0.4999, 0.0553], ["Ga", 0.9996, 0.8322, 0.0561], ["Ga", 0.9995, 0.3329, 0.0564], ["N", 0.0, 0.5, 0.0696], ["N", 0.1667, 0.8333, 0.0696], ["N", 0.0, 0.0, 0.0696], ["N", 0.1667, 0.3333, 0.0696], ["N", 0.3333, 0.6667, 0.0696], ["N", 0.3333, 0.1667, 0.0696], ["N", 0.5, 0.5, 0.0696], ["N", 0.6667, 0.8333, 0.0696], ["N", 0.5, 0.0, 0.0696], ["N", 0.6667, 0.3333, 0.0696], ["N", 0.8333, 0.6667, 0.0696], ["N", 0.8333, 0.1667, 0.0696], ["Ga", 0.0, 0.5, 0.1116], ["Ga", 0.1667, 0.8333, 0.1116], ["Ga", 0.0, 0.0, 0.1116], ["Ga", 0.1667, 0.3333, 0.1116], ["Ga", 0.3333, 0.6667, 0.1116], ["Ga", 0.3333, 0.1667, 0.1116], ["Ga", 0.5, 0.5, 0.1116], ["Ga", 0.6667, 0.8333, 0.1116], ["Ga", 0.5, 0.0, 0.1116], ["Ga", 0.6667, 0.3333, 0.1116], ["Ga", 0.8333, 0.6667, 0.1116], ["Ga", 0.8333, 0.1667, 0.1116], ["N", 0.1667, 0.6667, 0.1254], ["N", 0.3333, 1.0, 0.1254], ["N", 0.1667, 0.1667, 0.1254], ["N", 0.3333, 0.5, 0.1254], ["N", 0.5, 0.8333, 0.1254], ["N", 0.5, 0.3333, 0.1254], ["N", 0.6667, 0.6667, 0.1254], ["N", 0.8333, 1.0, 0.1254], ["N", 0.6667, 0.1667, 0.1254], ["N", 0.8333, 0.5, 0.1254], ["N", 0.0, 0.8333, 0.1254], ["N", 1.0, 0.3333, 0.1254], ["Ga", 0.1667, 0.6667, 0.1674], ["Ga", 0.3333, 1.0, 0.1674], ["Ga", 0.1667, 0.1667, 0.1674], ["Ga", 0.3333, 0.5, 0.1674], ["Ga", 0.5, 0.8333, 0.1674], ["Ga", 0.5, 0.3333, 0.1674], ["Ga", 0.6667, 0.6667, 0.1674], ["Ga", 0.8333, 1.0, 0.1674], ["Ga", 0.6667, 0.1667, 0.1674], ["Ga", 0.8333, 0.5, 0.1674], ["Ga", 0.0, 0.8333, 0.1674], ["Ga", 1.0, 0.3333, 0.1674], ["N", 0.0, 0.5, 0.1812], ["N", 0.1667, 0.8333, 0.1812], ["N", 0.0, 0.0, 0.1812], ["N", 0.1667, 0.3333, 0.1812], ["N", 0.3333, 0.6667, 0.1812], ["N", 0.3333, 0.1667, 0.1812], ["N", 0.5, 0.5, 0.1812], ["N", 0.6667, 0.8333, 0.1812], ["N", 0.5, 0.0, 0.1812], ["N", 0.6667, 0.3333, 0.1812], ["N", 0.8333, 0.6667, 0.1812], ["N", 0.8333, 0.1667, 0.1812], ["Ga", 0.0, 0.5, 0.2232], ["Ga", 0.1667, 0.8333, 0.2232], ["Ga", 0.0, 0.0, 0.2232], ["Ga", 0.1667, 0.3333, 0.2232], ["Ga", 0.3333, 0.6667, 0.2232], ["Ga", 0.3333, 0.1667, 0.2232], ["Ga", 0.5, 0.5, 0.2232], ["Ga", 0.6667, 0.8333, 0.2232], ["Ga", 0.5, 0.0, 0.2232], ["Ga", 0.6667, 0.3333, 0.2232], ["Ga", 0.8333, 0.6667, 0.2232], ["Ga", 0.8333, 0.1667, 0.2232], ["N", 0.1667, 0.6667, 0.237], ["N", 0.3333, 1.0, 0.237], ["N", 0.1667, 0.1667, 0.237], ["N", 0.3333, 0.5, 0.237], ["N", 0.5, 0.8333, 0.237], ["N", 0.5, 0.3333, 0.237], ["N", 0.6667, 0.6667, 0.237], ["N", 0.8333, 1.0, 0.237], ["N", 0.6667, 0.1667, 0.237], ["N", 0.8333, 0.5, 0.237], ["N", 0.0, 0.8333, 0.237], ["N", 1.0, 0.3333, 0.237], ["H", 0.3333, 1.0, 0.2589], ["H", 0.1667, 0.1667, 0.2589], ["H", 0.3333, 0.5, 0.2589], ["H", 0.5, 0.8333, 0.2589], ["H", 0.6667, 0.6667, 0.2589], ["H", 0.6667, 0.1667, 0.2589], ["H", 0.8333, 0.5, 0.2589], ["H", 0.0, 0.8333, 0.2589], ["H", 1.0, 0.3333, 0.2589], ["O", 0.2631, 0.162, 0.8898], ["O", 0.1594, 0.8198, 0.6421], ["B", 0.1752, 0.6846, 0.715], ["O", 0.3822, 0.986, 0.8911], ["B", 0.1756, 0.0177, 0.8213], ["B", 0.2918, 0.7062, 0.8437], ["O", 0.1343, 0.3216, 0.9627], ["O", 0.2707, 0.6638, 0.7283], ["O", 0.4608, 0.8736, 0.7448], ["O", 0.4465, 0.4501, 0.6399], ["B", 0.4189, 0.3282, 0.6522], ["B", 0.0059, 0.6496, 0.8794], ["O", 0.8002, 0.7734, 0.6842], ["B", 0.3546, 0.6821, 0.934], ["B", 0.4553, 0.9747, 0.7598], ["O", 0.0846, 0.4939, 0.7837], ["B", 0.436, 0.4237, 0.9409], ["Ta", 0.5065, 0.0054, 0.9217], ["O", 0.8724, 0.6543, 0.8216], ["B", 0.6252, 0.3247, 0.9311], ["O", 0.1462, 0.9061, 0.6885], ["Ta", 0.0242, 0.3484, 0.6642], ["B", 0.2471, 0.6388, 0.6675], ["O", 0.9379, 0.1877, 0.8743], ["Ta", 0.4133, 0.1482, 0.87], ["Ta", 0.5562, 0.5785, 0.7617], ["O", 0.4086, 0.9678, 0.787], ["O", 0.1904, 0.2719, 0.7685], ["O", 0.7056, 0.8688, 0.9629], ["B", 0.3386, 0.8448, 0.8017], ["B", 0.5796, 0.3085, 0.681], ["O", 0.9543, 0.3409, 0.92], ["O", 0.9298, 0.2605, 0.7762], ["O", 0.5954, 0.2434, 0.705], ["O", 0.8628, 0.6809, 0.9599], ["O", 0.0875, 0.963, 0.9136], ["O", 0.5154, 0.3518, 0.8722], ["Ta", 0.8517, 0.5653, 0.7324], ["B", 0.5488, 0.4177, 0.898], ["O", 0.2864, 0.5703, 0.9156], ["O", 0.4724, 0.3311, 0.6797], ["O", 0.3222, 0.6885, 0.8707], ["B", 0.3265, 0.3796, 0.7695], ["O", 0.8271, 0.1732, 0.6414], ["B", 0.4078, 0.7352, 0.7366], ["O", 0.6657, 0.4405, 0.9139], ["O", 0.7577, 0.1164, 0.7319], ["O", 0.6878, 0.5776, 0.7337], ["O", 0.171, 0.0164, 0.7337], ["O", 0.699, 0.8138, 0.6426], ["O", 0.8102, 0.2978, 0.8435], ["O", 0.0624, 0.8859, 0.8178], ["O", 0.9608, 0.0205, 0.6909], ["O", 0.4306, 0.3818, 0.7525], ["O", 0.056, 0.666, 0.7252], ["B", 0.1888, 0.2699, 0.9443], ["B", 0.0148, 0.0714, 0.6642], ["B", 0.8154, 0.6245, 0.7944], ["O", 0.2391, 0.7332, 0.7866], ["Ta", 0.8815, 0.1461, 0.9121], ["O", 0.5717, 0.0228, 0.6408], ["B", 0.8305, 0.9221, 0.9504], ["O", 0.9577, 0.9478, 0.9627], ["B", 0.9897, 0.7636, 0.8331], ["O", 0.0509, 0.327, 0.8202], ["O", 0.4406, 0.8127, 0.9227], ["O", 0.3689, 0.8318, 0.8296], ["O", 0.0176, 0.0296, 0.7658], ["O", 0.8056, 0.6659, 0.6418], ["O", 0.0017, 0.9901, 0.6419], ["B", 0.0337, 0.9687, 0.742], ["O", 0.8434, 0.9631, 0.9222], ["O", 0.8371, 0.5126, 0.6919], ["B", 0.1684, 0.6065, 0.7996], ["O", 0.3248, 0.6859, 0.6446], ["O", 0.8981, 0.6438, 0.771], ["O", 0.6902, 0.0819, 0.9076], ["O", 0.563, 0.1665, 0.8456], ["O", 0.179, 0.4408, 0.8743], ["B", 0.8169, 0.4487, 0.6661], ["O", 0.6798, 0.3485, 0.6586], ["B", 0.6831, 0.2369, 0.8303], ["O", 0.4916, 0.0192, 0.9611], ["B", 0.8916, 0.8828, 0.6997], ["O", 0.3326, 0.6584, 0.962], ["O", 0.1894, 0.1228, 0.8036], ["O", 0.5287, 0.1998, 0.9176], ["Ta", 0.7509, 0.2151, 0.7653], ["O", 0.9788, 0.4645, 0.9632], ["O", 0.1804, 0.5971, 0.829], ["B", 0.6951, 0.084, 0.6545], ["O", 0.1059, 0.1858, 0.9216], ["O", 0.1639, 0.839, 0.9614], ["O", 0.9215, 0.8614, 0.7278], ["O", 0.6848, 0.0212, 0.7851], ["O", 0.6745, 0.5677, 0.791], ["O", 0.0307, 0.7547, 0.8603], ["B", 0.1731, 0.8274, 0.6698], ["O", 0.5161, 0.5154, 0.9608], ["B", 0.227, 0.9901, 0.7103], ["B", 0.7838, 0.1494, 0.7037], ["Ta", 0.0171, 0.801, 0.9377], ["O", 0.4567, 0.4474, 0.9118], ["O", 0.899, 0.2751, 0.696], ["O", 0.9883, 0.5249, 0.871], ["Ta", 0.0003, 0.3691, 0.8562], ["O", 0.3758, 0.5023, 0.7843], ["O", 0.5244, 0.1116, 0.7478], ["O", 0.1776, 0.5105, 0.6807], ["O", 0.322, 0.29, 0.949], ["B", 0.2642, 0.5657, 0.8869], ["O", 0.7949, 0.3859, 0.7467], ["O", 0.9256, 0.4588, 0.6489], ["O", 0.3482, 0.1972, 0.6409], ["O", 0.6658, 0.3307, 0.9585], ["O", 0.2149, 0.7349, 0.6845], ["O", 0.0843, 0.2171, 0.6626], ["B", 0.938, 0.3453, 0.9494], ["O", 0.6939, 0.0611, 0.6836], ["O", 0.1169, 0.428, 0.6285], ["O", 0.6382, 0.7755, 0.7828], ["O", 0.0102, 0.6812, 0.9083], ["O", 0.2789, 0.0517, 0.8407], ["O", 0.6843, 0.2487, 0.8005], ["B", 0.6635, 0.8989, 0.7827], ["B", 0.4931, 0.1362, 0.7199], ["B", 0.7681, 0.7535, 0.6548], ["O", 0.4871, 0.6746, 0.7367], ["B", 0.1326, 0.1398, 0.7792], ["O", 0.8608, 0.2031, 0.9594], ["B", 0.1554, 0.1011, 0.9073], ["B", 0.0269, 0.36, 0.7935], ["O", 0.368, 0.0454, 0.7081]]}, "structure_after_r2scan": {"lattice_angstrom": [[9.567, 5.524, 0.0], [-9.567, 5.524, 0.0], [0.0, 0.0, 46.538]], "sites_fractional": [["Ga", 0.0035, 0.4924, 0.6039], ["Ga", 0.165, 0.833, 0.6031], ["Ga", 0.0003, 0.0022, 0.6032], ["Ga", 0.1609, 0.3408, 0.5994], ["Ga", 0.33, 0.6647, 0.605], ["Ga", 0.3331, 0.1693, 0.6031], ["Ga", 0.4954, 0.4963, 0.6027], ["Ga", 0.6678, 0.8273, 0.6053], ["Ga", 0.5057, 0.0005, 0.6044], ["Ga", 0.6674, 0.3346, 0.5973], ["Ga", 0.831, 0.6685, 0.6038], ["Ga", 0.829, 0.1633, 0.6012], ["N", 0.1644, 0.6655, 0.5899], ["N", 0.3359, 0.0008, 0.5909], ["N", 0.1665, 0.1719, 0.5896], ["N", 0.3339, 0.5037, 0.5884], ["N", 0.501, 0.831, 0.5909], ["N", 0.501, 0.3329, 0.5879], ["N", 0.6624, 0.6611, 0.5889], ["N", 0.8304, 0.9967, 0.5895], ["N", 0.665, 0.1675, 0.5879], ["N", 0.8376, 0.5022, 0.5907], ["N", 0.9998, 0.8347, 0.5894], ["N", 0.9866, 0.3242, 0.5855], ["Ga", 0.167, 0.6665, 0.5478], ["Ga", 0.3343, 1.0, 0.5481], ["Ga", 0.1662, 0.1671, 0.5473], ["Ga", 0.3343, 0.5019, 0.547], ["Ga", 0.5005, 0.8324, 0.5485], ["Ga", 0.4992, 0.3337, 0.5463], ["Ga", 0.6659, 0.6664, 0.5475], ["Ga", 0.8327, 0.999, 0.5476], ["Ga", 0.6665, 0.1657, 0.5462], ["Ga", 0.8357, 0.5021, 0.5474], ["Ga", 0.0001, 0.8336, 0.5476], ["Ga", 0.998, 0.3323, 0.5454], ["N", 0.0, 0.5, 0.5333], ["N", 0.1667, 0.8333, 0.5333], ["N", 0.0, 0.0, 0.5333], ["N", 0.1667, 0.3333, 0.5333], ["N", 0.3333, 0.6667, 0.5333], ["N", 0.3333, 0.1667, 0.5333], ["N", 0.5, 0.5, 0.5333], ["N", 0.6667, 0.8333, 0.5333], ["N", 0.5, 0.0, 0.5333], ["N", 0.6667, 0.3333, 0.5333], ["N", 0.8333, 0.6667, 0.5333], ["N", 0.8333, 0.1667, 0.5333], ["Ga", 0.0, 0.5, 0.4913], ["Ga", 0.1667, 0.8333, 0.4913], ["Ga", 0.0, 0.0, 0.4913], ["Ga", 0.1667, 0.3333, 0.4913], ["Ga", 0.3333, 0.6667, 0.4913], ["Ga", 0.3333, 0.1667, 0.4913], ["Ga", 0.5, 0.5, 0.4913], ["Ga", 0.6667, 0.8333, 0.4913], ["Ga", 0.5, 0.0, 0.4913], ["Ga", 0.6667, 0.3333, 0.4913], ["Ga", 0.8333, 0.6667, 0.4913], ["Ga", 0.8333, 0.1667, 0.4913], ["N", 0.1667, 0.6667, 0.4775], ["N", 0.3333, 1.0, 0.4775], ["N", 0.1667, 0.1667, 0.4775], ["N", 0.3333, 0.5, 0.4775], ["N", 0.5, 0.8333, 0.4775], ["N", 0.5, 0.3333, 0.4775], ["N", 0.6667, 0.6667, 0.4775], ["N", 0.8333, 1.0, 0.4775], ["N", 0.6667, 0.1667, 0.4775], ["N", 0.8333, 0.5, 0.4775], ["N", 0.0, 0.8333, 0.4775], ["N", 1.0, 0.3333, 0.4775], ["Ga", 0.1667, 0.6667, 0.4355], ["Ga", 0.3333, 1.0, 0.4355], ["Ga", 0.1667, 0.1667, 0.4355], ["Ga", 0.3333, 0.5, 0.4355], ["Ga", 0.5, 0.8333, 0.4355], ["Ga", 0.5, 0.3333, 0.4355], ["Ga", 0.6667, 0.6667, 0.4355], ["Ga", 0.8333, 1.0, 0.4355], ["Ga", 0.6667, 0.1667, 0.4355], ["Ga", 0.8333, 0.5, 0.4355], ["Ga", 0.0, 0.8333, 0.4355], ["Ga", 1.0, 0.3333, 0.4355], ["N", 0.0, 0.5, 0.4217], ["N", 0.1667, 0.8333, 0.4217], ["N", 0.0, 0.0, 0.4217], ["N", 0.1667, 0.3333, 0.4217], ["N", 0.3333, 0.6667, 0.4217], ["N", 0.3333, 0.1667, 0.4217], ["N", 0.5, 0.5, 0.4217], ["N", 0.6667, 0.8333, 0.4217], ["N", 0.5, 0.0, 0.4217], ["N", 0.6667, 0.3333, 0.4217], ["N", 0.8333, 0.6667, 0.4217], ["N", 0.8333, 0.1667, 0.4217], ["Ga", 0.0, 0.5, 0.3797], ["Ga", 0.1667, 0.8333, 0.3797], ["Ga", 0.0, 0.0, 0.3797], ["Ga", 0.1667, 0.3333, 0.3797], ["Ga", 0.3333, 0.6667, 0.3797], ["Ga", 0.3333, 0.1667, 0.3797], ["Ga", 0.5, 0.5, 0.3797], ["Ga", 0.6667, 0.8333, 0.3797], ["Ga", 0.5, 0.0, 0.3797], ["Ga", 0.6667, 0.3333, 0.3797], ["Ga", 0.8333, 0.6667, 0.3797], ["Ga", 0.8333, 0.1667, 0.3797], ["N", 0.1667, 0.6667, 0.3659], ["N", 0.3333, 1.0, 0.3659], ["N", 0.1667, 0.1667, 0.3659], ["N", 0.3333, 0.5, 0.3659], ["N", 0.5, 0.8333, 0.3659], ["N", 0.5, 0.3333, 0.3659], ["N", 0.6667, 0.6667, 0.3659], ["N", 0.8333, 1.0, 0.3659], ["N", 0.6667, 0.1667, 0.3659], ["N", 0.8333, 0.5, 0.3659], ["N", 0.0, 0.8333, 0.3659], ["N", 1.0, 0.3333, 0.3659], ["H", 0.3333, 1.0, 0.344], ["H", 0.1667, 0.1667, 0.344], ["H", 0.3333, 0.5, 0.344], ["H", 0.5, 0.8333, 0.344], ["H", 0.6667, 0.6667, 0.344], ["H", 0.6667, 0.1667, 0.344], ["H", 0.8333, 0.5, 0.344], ["H", 0.0, 0.8333, 0.344], ["H", 1.0, 0.3333, 0.344], ["Ga", 0.9985, 0.4968, 0.0006], ["Ga", 0.1671, 0.8315, 0.0012], ["Ga", 0.9955, 0.9933, 0.0018], ["Ga", 0.1667, 0.3371, 0.0011], ["Ga", 0.3344, 0.6678, 0.0003], ["Ga", 0.3357, 0.1689, 0.0049], ["Ga", 0.5017, 0.5047, 0.9995], ["Ga", 0.6705, 0.8361, 0.0008], ["Ga", 0.5031, 0.0021, 0.9988], ["Ga", 0.6701, 0.334, 0.9975], ["Ga", 0.8344, 0.6663, 0.9991], ["Ga", 0.838, 0.17, 0.9994], ["N", 0.1658, 0.6653, 0.0139], ["N", 0.335, 0.0009, 0.0136], ["N", 0.1659, 0.1649, 0.013], ["N", 0.3349, 0.5009, 0.0141], ["N", 0.5024, 0.8359, 0.0134], ["N", 0.5031, 0.336, 0.0128], ["N", 0.6696, 0.6684, 0.0137], ["N", 0.8364, 0.0051, 0.0148], ["N", 0.6694, 0.1683, 0.0128], ["N", 0.8316, 0.4995, 0.0134], ["N", 0.0012, 0.831, 0.015], ["N", 0.0012, 0.3329, 0.0153], ["Ga", 0.1661, 0.6657, 0.0557], ["Ga", 0.3338, 0.999, 0.0561], ["Ga", 0.1654, 0.1665, 0.0561], ["Ga", 0.3338, 0.5004, 0.0557], ["Ga", 0.5005, 0.8339, 0.0554], ["Ga", 0.5025, 0.3355, 0.0557], ["Ga", 0.6678, 0.6672, 0.0555], ["Ga", 0.8334, 0.0014, 0.0561], ["Ga", 0.6676, 0.1672, 0.0549], ["Ga", 0.8329, 0.5001, 0.0552], ["Ga", 0.9995, 0.8321, 0.0562], ["Ga", 0.9994, 0.333, 0.0562], ["N", 0.0, 0.5, 0.0696], ["N", 0.1667, 0.8333, 0.0696], ["N", 0.0, 0.0, 0.0696], ["N", 0.1667, 0.3333, 0.0696], ["N", 0.3333, 0.6667, 0.0696], ["N", 0.3333, 0.1667, 0.0696], ["N", 0.5, 0.5, 0.0696], ["N", 0.6667, 0.8333, 0.0696], ["N", 0.5, 0.0, 0.0696], ["N", 0.6667, 0.3333, 0.0696], ["N", 0.8333, 0.6667, 0.0696], ["N", 0.8333, 0.1667, 0.0696], ["Ga", 0.0, 0.5, 0.1116], ["Ga", 0.1667, 0.8333, 0.1116], ["Ga", 0.0, 0.0, 0.1116], ["Ga", 0.1667, 0.3333, 0.1116], ["Ga", 0.3333, 0.6667, 0.1116], ["Ga", 0.3333, 0.1667, 0.1116], ["Ga", 0.5, 0.5, 0.1116], ["Ga", 0.6667, 0.8333, 0.1116], ["Ga", 0.5, 0.0, 0.1116], ["Ga", 0.6667, 0.3333, 0.1116], ["Ga", 0.8333, 0.6667, 0.1116], ["Ga", 0.8333, 0.1667, 0.1116], ["N", 0.1667, 0.6667, 0.1254], ["N", 0.3333, 1.0, 0.1254], ["N", 0.1667, 0.1667, 0.1254], ["N", 0.3333, 0.5, 0.1254], ["N", 0.5, 0.8333, 0.1254], ["N", 0.5, 0.3333, 0.1254], ["N", 0.6667, 0.6667, 0.1254], ["N", 0.8333, 1.0, 0.1254], ["N", 0.6667, 0.1667, 0.1254], ["N", 0.8333, 0.5, 0.1254], ["N", 0.0, 0.8333, 0.1254], ["N", 1.0, 0.3333, 0.1254], ["Ga", 0.1667, 0.6667, 0.1674], ["Ga", 0.3333, 1.0, 0.1674], ["Ga", 0.1667, 0.1667, 0.1674], ["Ga", 0.3333, 0.5, 0.1674], ["Ga", 0.5, 0.8333, 0.1674], ["Ga", 0.5, 0.3333, 0.1674], ["Ga", 0.6667, 0.6667, 0.1674], ["Ga", 0.8333, 1.0, 0.1674], ["Ga", 0.6667, 0.1667, 0.1674], ["Ga", 0.8333, 0.5, 0.1674], ["Ga", 0.0, 0.8333, 0.1674], ["Ga", 1.0, 0.3333, 0.1674], ["N", 0.0, 0.5, 0.1812], ["N", 0.1667, 0.8333, 0.1812], ["N", 0.0, 0.0, 0.1812], ["N", 0.1667, 0.3333, 0.1812], ["N", 0.3333, 0.6667, 0.1812], ["N", 0.3333, 0.1667, 0.1812], ["N", 0.5, 0.5, 0.1812], ["N", 0.6667, 0.8333, 0.1812], ["N", 0.5, 0.0, 0.1812], ["N", 0.6667, 0.3333, 0.1812], ["N", 0.8333, 0.6667, 0.1812], ["N", 0.8333, 0.1667, 0.1812], ["Ga", 0.0, 0.5, 0.2232], ["Ga", 0.1667, 0.8333, 0.2232], ["Ga", 0.0, 0.0, 0.2232], ["Ga", 0.1667, 0.3333, 0.2232], ["Ga", 0.3333, 0.6667, 0.2232], ["Ga", 0.3333, 0.1667, 0.2232], ["Ga", 0.5, 0.5, 0.2232], ["Ga", 0.6667, 0.8333, 0.2232], ["Ga", 0.5, 0.0, 0.2232], ["Ga", 0.6667, 0.3333, 0.2232], ["Ga", 0.8333, 0.6667, 0.2232], ["Ga", 0.8333, 0.1667, 0.2232], ["N", 0.1667, 0.6667, 0.237], ["N", 0.3333, 1.0, 0.237], ["N", 0.1667, 0.1667, 0.237], ["N", 0.3333, 0.5, 0.237], ["N", 0.5, 0.8333, 0.237], ["N", 0.5, 0.3333, 0.237], ["N", 0.6667, 0.6667, 0.237], ["N", 0.8333, 1.0, 0.237], ["N", 0.6667, 0.1667, 0.237], ["N", 0.8333, 0.5, 0.237], ["N", 0.0, 0.8333, 0.237], ["N", 1.0, 0.3333, 0.237], ["H", 0.3333, 1.0, 0.2589], ["H", 0.1667, 0.1667, 0.2589], ["H", 0.3333, 0.5, 0.2589], ["H", 0.5, 0.8333, 0.2589], ["H", 0.6667, 0.6667, 0.2589], ["H", 0.6667, 0.1667, 0.2589], ["H", 0.8333, 0.5, 0.2589], ["H", 0.0, 0.8333, 0.2589], ["H", 1.0, 0.3333, 0.2589], ["O", 0.2843, 0.1651, 0.8935], ["O", 0.1647, 0.8227, 0.6421], ["B", 0.2016, 0.7065, 0.7154], ["O", 0.3957, 0.9842, 0.891], ["B", 0.2069, 0.0321, 0.8218], ["B", 0.3212, 0.7096, 0.8451], ["O", 0.1374, 0.3221, 0.9624], ["O", 0.3028, 0.6878, 0.7266], ["O", 0.4832, 0.895, 0.7462], ["O", 0.4587, 0.4546, 0.6406], ["B", 0.4259, 0.3314, 0.653], ["B", 0.0309, 0.6566, 0.8801], ["O", 0.8175, 0.7883, 0.6847], ["B", 0.3561, 0.6828, 0.9349], ["B", 0.4781, 0.9922, 0.7625], ["O", 0.1238, 0.5025, 0.7836], ["B", 0.4421, 0.4418, 0.9405], ["Ta", 0.5166, 0.0009, 0.9213], ["O", 0.8979, 0.6748, 0.8243], ["B", 0.6286, 0.324, 0.9314], ["O", 0.1756, 0.9283, 0.6876], ["Ta", 0.0322, 0.3617, 0.6644], ["B", 0.2591, 0.6484, 0.6674], ["O", 0.9529, 0.1869, 0.8738], ["Ta", 0.4374, 0.1596, 0.8724], ["Ta", 0.5823, 0.5997, 0.7644], ["O", 0.4337, 0.9786, 0.7902], ["O", 0.2176, 0.2881, 0.77], ["O", 0.7083, 0.8717, 0.9628], ["B", 0.3732, 0.8525, 0.8038], ["B", 0.5887, 0.3274, 0.6849], ["O", 0.958, 0.3346, 0.9197], ["O", 0.9508, 0.2752, 0.7761], ["O", 0.6088, 0.2731, 0.7102], ["O", 0.8624, 0.6794, 0.96], ["O", 0.0941, 0.9621, 0.9132], ["O", 0.5274, 0.3629, 0.8736], ["Ta", 0.8815, 0.593, 0.7348], ["B", 0.5541, 0.4296, 0.8992], ["O", 0.2869, 0.5692, 0.9169], ["O", 0.4717, 0.3323, 0.6812], ["O", 0.3495, 0.6871, 0.8719], ["B", 0.3539, 0.3965, 0.7715], ["O", 0.8298, 0.1826, 0.6415], ["B", 0.4339, 0.7575, 0.7382], ["O", 0.6625, 0.4459, 0.9171], ["O", 0.7684, 0.1372, 0.7325], ["O", 0.7158, 0.6021, 0.7364], ["O", 0.198, 0.0364, 0.733], ["O", 0.7061, 0.8194, 0.6433], ["O", 0.8358, 0.3154, 0.8447], ["O", 0.0959, 0.899, 0.8188], ["O", 0.9801, 0.0347, 0.6912], ["O", 0.4598, 0.4023, 0.7545], ["O", 0.0883, 0.6935, 0.7278], ["B", 0.1965, 0.2754, 0.944], ["B", 0.0244, 0.0823, 0.6638], ["B", 0.842, 0.6463, 0.797], ["O", 0.2894, 0.7386, 0.7873], ["Ta", 0.8909, 0.1415, 0.9113], ["O", 0.5757, 0.0304, 0.641], ["B", 0.8329, 0.9213, 0.9503], ["O", 0.9592, 0.9466, 0.963], ["B", 0.0225, 0.7788, 0.8346], ["O", 0.0687, 0.3308, 0.8205], ["O", 0.455, 0.8093, 0.9236], ["O", 0.3972, 0.8384, 0.8321], ["O", 0.0459, 0.0457, 0.7657], ["O", 0.8159, 0.6747, 0.6424], ["O", 0.0071, 0.9963, 0.6421], ["B", 0.0616, 0.9858, 0.7417], ["O", 0.8479, 0.957, 0.9217], ["O", 0.8635, 0.5371, 0.6946], ["B", 0.2109, 0.6121, 0.7999], ["O", 0.3366, 0.6943, 0.6444], ["O", 0.926, 0.668, 0.7737], ["O", 0.7, 0.077, 0.9066], ["O", 0.5893, 0.1829, 0.8479], ["O", 0.202, 0.4388, 0.8747], ["B", 0.8307, 0.4661, 0.6694], ["O", 0.6911, 0.3704, 0.6635], ["B", 0.7073, 0.2546, 0.832], ["O", 0.4895, 0.0175, 0.9603], ["B", 0.9125, 0.8969, 0.6999], ["O", 0.3198, 0.666, 0.9624], ["O", 0.2222, 0.1338, 0.8029], ["O", 0.5475, 0.2024, 0.9155], ["Ta", 0.7728, 0.2375, 0.7666], ["O", 0.9736, 0.4572, 0.9627], ["O", 0.2133, 0.602, 0.8295], ["B", 0.6984, 0.0968, 0.655], ["O", 0.1147, 0.1846, 0.922], ["O", 0.1621, 0.8395, 0.9614], ["O", 0.9493, 0.8759, 0.7275], ["O", 0.7094, 0.042, 0.786], ["O", 0.7011, 0.5893, 0.7934], ["O", 0.0679, 0.7645, 0.8609], ["B", 0.1894, 0.8397, 0.6695], ["O", 0.5161, 0.5333, 0.9609], ["B", 0.2551, 0.0081, 0.71], ["B", 0.791, 0.1676, 0.7042], ["Ta", 0.0161, 0.8001, 0.9377], ["O", 0.4646, 0.4674, 0.9114], ["O", 0.909, 0.289, 0.6961], ["O", 0.0224, 0.535, 0.8724], ["Ta", 0.023, 0.3731, 0.857], ["O", 0.4013, 0.518, 0.7868], ["O", 0.5402, 0.1301, 0.7513], ["O", 0.1896, 0.5203, 0.6806], ["O", 0.333, 0.3051, 0.9482], ["B", 0.2822, 0.5642, 0.8878], ["O", 0.8246, 0.4126, 0.7492], ["O", 0.9318, 0.469, 0.6509], ["O", 0.3557, 0.2012, 0.6413], ["O", 0.6618, 0.3198, 0.959], ["O", 0.2284, 0.7459, 0.6842], ["O", 0.0881, 0.2266, 0.6608], ["B", 0.9381, 0.3386, 0.949], ["O", 0.6964, 0.0816, 0.6844], ["O", 0.1211, 0.4398, 0.6281], ["O", 0.6656, 0.7972, 0.7861], ["O", 0.0116, 0.6805, 0.9084], ["O", 0.3057, 0.0715, 0.8423], ["O", 0.7077, 0.2693, 0.8023], ["B", 0.6915, 0.9207, 0.7852], ["B", 0.5115, 0.1556, 0.7233], ["B", 0.7797, 0.7635, 0.6555], ["O", 0.5127, 0.6964, 0.7399], ["B", 0.1619, 0.1537, 0.7794], ["O", 0.8626, 0.1973, 0.9593], ["B", 0.1679, 0.1011, 0.9084], ["B", 0.0531, 0.3688, 0.7936], ["O", 0.3951, 0.0576, 0.7095]]}, "definitions": "The barrier for holes is the channel's valence edge less the insulator's, and that for electrons is the insulator's conduction edge less the channel's. By our own rule, the glass's valence edge passes over one filled level for every 20 anions, which in oxides usually puts it 0.2 to 0.7 eV under the highest, and with nitrogen can put it further. Its conduction edge passes over up to as many empty levels that are spread over fewer than ten atoms.", "run_times": ["r²SCAN and HSE06 on the channel's crystal (4 atoms): 11 s on 16 vCPUs (Intel Xeon).", "melt, quench and vibrations of the glass with PET-MAD, 6 runs (119 atoms): 3,123 to 4,122 s each on 4 vCPUs (AMD EPYC).", "r²SCAN relaxation of the glass in the DFT code, 6 runs (119 atoms): 272 to 992 s each on 16 vCPUs (AMD EPYC, Intel Xeon).", "levels of the glass in the DFT code, once with HSE06 and twice with dielectric-dependent PBE0, 6 runs (119 atoms): 239 to 774 s each on 16 vCPUs (AMD EPYC, Intel Xeon).", "melt and quench of the insulator on the channel with PET-MAD, 10 runs (301 atoms): 1,010 to 2,274 s each on 16 vCPUs (AMD EPYC, Intel Xeon).", "r²SCAN relaxation of the stack in the DFT code, 10 runs (391 atoms): 358 to 926 s each on 16 vCPUs (AMD EPYC, Intel Xeon)."]}